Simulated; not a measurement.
{"formula": "LiVO2", "space_group": "C2/m", "property": "band gap", "method": {"name": "HSE06, without phonons or spin–orbit coupling", "program": "dft", "known_error": "In our tests on seven magnetic oxides of Ti or V, HSE06's gap was 0.9 to 2.2 eV wider than the measured one."}, "notes": ["Whether the gap is direct is judged in the zone of the magnetic cell, which is twice as large as the crystal's primitive cell and folds its bands.", "HSE06 can hold up moments and open a false gap in a compound that is really a metal, as many with one d electron or a mixed valence are.", "The remaining notes are on the crystal's structure and ground state.", "r²SCAN+U can choose the wrong magnetic order, or give one to a crystal that really has none.", "With a U, an order of the d orbitals can distort a crystal far more than it really does."], "caution": "The crystal's structure or ground state is in some doubt; see the notes after the results.", "structure": {"cell": {"a": 5.087, "b": 2.905, "c": 5.153, "beta": 110.09}, "sites": [["Li", "2a", 0, 0, 0], ["V", "2d", 0, 0.5, 0.5], ["O", "4i", 0.2402, 0, 0.7315]], "relaxed_in": "r²SCAN+U (U = 1 eV on V)", "starting_structure": "a calculated one from the Materials Project"}, "values": {"band_gap_eV": 2.39, "gap_type": "indirect", "least_direct_gap_eV": 3.01, "sizes_of_the_largest_moments_within_atomic_spheres_μB": {"V": 1.5}}, "ground_state": {"method": "r²SCAN+U", "program": "dft", "energy_above_hull_meV_per_atom": 0, "band_gap_eV": 1.01, "magnetic_order": "antiferromagnetic", "kind_of_order_is_decided_in_this_method": false}, "notes_on_the_results": {"notes": ["The remaining notes are on the crystal's structure and ground state.", "The crystal's relaxation began in space group R-3m with 4 atoms in the primitive cell, and didn't keep that symmetry.", "The magnetic order is undecided, since the states that were compared may fill their orbitals differently."]}, "run_times": {"this_property": ["HSE06 single point with band energies (8 atoms, 96 k-points, bands at 3 k-points, spin-polarised): 14 s on 16 vCPUs (AMD EPYC)."]}}